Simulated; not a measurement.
{"molecule": "Se(NHMe)2", "what": "The cross section and rate for the ionisation of bis(methylamido)selenium by electrons, with its polarisability, in the gas", "formula": "C2H8N2Se", "ligands": {"NHMe": "methylamido"}, "about": "Each species is calculated as one molecule in vacuum, in its lowest form found. Molecules are chosen to fill series, and some have never been made.", "series": ["The ions of M(NHMe)2, in the gas", "The ions of Se(NHMe)X, in the gas", "The ions of SeX2, in the gas", "The ions of SeH₂₋ₙ(NHMe)ₙ, in the gas", "The ions of SeMe₂₋ₙ(NHMe)ₙ, in the gas", "The ions of SeCl₂₋ₙ(NHMe)ₙ, in the gas", "The ions of Se(NHMe)₂₋ₙ(NEtMe)ₙ, in the gas"], "method": {"structure": "The lowest form found of the neutral, a singlet, from starts that the learned potential OrbMol-v2 proposed. It was relaxed in ωB97X-D3(BJ), in PySCF.", "cross_section": "The binary-encounter-Bethe (BEB) model of Kim and Rudd (Phys. Rev. A 50, 3954), a formula with no fitted constant, on the binding and kinetic energies of Hartree–Fock orbitals from PySCF 2.15.1. Those are in def2-TZVP. The level with the largest share (89%) of the orbital that ωB97X-D3(BJ)'s ion lacks is moved to ωB97M-V's vertical ionisation energy, as is any that lies above that, and the others keep Hartree–Fock's energies, which are often too deep. The rates depend strongly on those levels, so they're rougher than the peak. It's the total over all the ions that a collision gives, but leaves out excitation followed by autoionisation. Orbitals of like energies are listed together. Atoms beyond Ne have that basis uncontracted, and SBKJC core potentials, after Huo and Kim (Chem. Phys. Lett. 319, 576). Ionisation from those cores is left out.", "on_G₀W₀'s_levels": "The same sum, on ωB97X-D3(BJ)'s orbitals in that basis, with their binding energies from PySCF's G₀W₀ (density-fitted, by analytic continuation), and with no level moved. Each estimates a band of the photoelectron spectrum, without spin–orbit coupling, though beyond about 20 eV a real band often breaks up into satellites. Levels that DFT puts deeper than 40 eV only keep DFT's energies, and are marked so. A level's make-up is Löwdin's, in the free atoms' orbitals.", "dipole_and_polarisability": "ωB97M-V without its VV10 term, in PySCF, with all electrons in x2c-TZVPPall and diffuse functions. The polarisability is the electronic part alone, from the dipole in small static fields."}, "checks_against_measurements": ["On 13 measured peak cross sections of main-group molecules (etchants, CO2 and halides of Si, Ga, Ge and Sn), BEB on Hartree–Fock's levels is off by a mean of 1.54 Å² (20.6%), and it misses the limits that were set beforehand (20% in values, 50% in their differences, and 85% of those with the right sign). Its mean signed error is -9.8%, and its largest is 3.71 Å². Its differences between related molecules are 38% off, and 10 of the 11 that are clearly not zero have the right sign. On those 13, BEB on G₀W₀'s levels is off by 22.7%, and misses the limits too. On 7 more (alcohols, oxides of nitrogen and C2H2), which are too few to judge, the two are off by 12.5% and 20.6%, or 16.1% and 19.5% with a rough value for SiMe4.", "The rates, and the cross sections away from the peak, aren't checked.", "On 240 measured photoelectron bands up to 20 eV, of 50 small closed-shell molecules with no metal (matched in order), G₀W₀ is off by a mean of 0.24 eV (1.6%) and at most 1.0 eV, which passes the limit of 3% that was set beforehand. On 58 measured first bands of closed shells, many with heavy atoms, G₀W₀ is off by a mean of 0.15 eV (1.3%) and at most 0.5 eV, which passes the limit of 3% that was set beforehand. Radicals' aren't checked.", "On 16 measured polarisabilities (of hydrides, halides, three metallocenes and OsO4), ωB97M-V is off by a mean of 0.31 Å³ (3.6%), which passes the limit of 6% that was set beforehand, as do its trends. It had no case like this one, so this counts as unchecked."], "vertical_ionisation_energy_eV": {"ωB97M-V": 8.52, "PBE0-D3(BJ)": 8.35, "r²SCAN-D4": 8.19, "B2GP-PLYP-D3(BJ)": 8.52, "CCSD(T)": 8.58}, "Hartree–Fock_orbitals_[binding_eV,kinetic_eV,electrons]": [[9.0, 20.1, 2, "moved to the ionisation energy"], [10.2, 43.1, 2], [11.3, 42.2, 2], [12.3, 28.6, 2], [14.1, 31.1, 2], [15.1, 30.6, 2], [15.8, 29.0, 2], [16.2, 35.2, 2], [16.5, 26.8, 2], [17.4, 33.6, 2], [18.3, 30.7, 2], [22.4, 31.2, 2], [24.6, 37.5, 2], [25.7, 29.6, 2], [31.8, 48.4, 2], [33.0, 41.5, 2], [306.3, 436.0, 4], [423.6, 601.9, 4]], "BEB_cross_section_Å²": {"10 eV": 0.382, "12 eV": 1.12, "15 eV": 2.56, "20 eV": 5.47, "30 eV": 9.83, "50 eV": 13.4, "70 eV": 14.1, "100 eV": 13.7, "200 eV": 10.8, "500 eV": 6.27, "1000 eV": 3.79}, "its_peak": {"eV": 72, "Å²": 14.1}, "BEB_rate_coefficient_for_Maxwellian_electrons_m³_per_s": {"kT = 2 eV": {"value": 5.7e-16, "with_the_methods'_highest_and_lowest_ionisation_energies": [5.6e-16, 6.8e-16]}, "kT = 3 eV": {"value": 3.8e-15, "with_the_methods'_highest_and_lowest_ionisation_energies": [3.7e-15, 4.2e-15]}, "kT = 5 eV": {"value": 2.1e-14, "with_the_methods'_highest_and_lowest_ionisation_energies": [2.1e-14, 2.3e-14]}, "kT = 10 eV": {"value": 1e-13, "with_the_methods'_highest_and_lowest_ionisation_energies": [1e-13, 1.1e-13]}}, "on_G₀W₀'s_levels": {"G₀W₀_levels_[binding_eV,kinetic_eV,electrons,make-up]": [[8.6, 23.0, 2, "81% Se 4p"], [9.2, 42.0, 2, "74% N 2p"], [10.2, 44.0, 2, "67% N 2p"], [11.8, 29.1, 2, "41% Se 4p, 24% N 2p"], [13.4, 31.5, 2, "38% C 2p, 36% H 1s"], [14.2, 31.4, 2, "47% C 2p, 31% H 1s"], [14.7, 28.8, 2, "53% C 2p, 30% H 1s"], [15.1, 36.6, 2, "42% N 2p, 31% C 2p"], [15.3, 26.3, 2, "44% C 2p, 24% H 1s"], [16.1, 34.7, 2, "37% N 2p, 34% C 2p"], [16.9, 31.1, 2, "46% N 2p, 22% C 2p"], [20.2, 34.4, 2, "25% H 1s, 22% Se 4s"], [21.9, 38.6, 2, "33% H 1s, 32% C 2s"], [22.8, 29.0, 2, "30% Se 4s, 27% C 2s"], [27.3, 49.3, 2, "51% N 2s"], [28.2, 40.7, 2, "47% N 2s"], [280.3, 435.5, 4, "99% C 1s", "DFT's"], [392.3, 601.4, 4, "100% N 1s", "DFT's"]], "BEB_cross_section_Å²": {"10 eV": 0.431, "12 eV": 1.38, "15 eV": 3.05, "20 eV": 6.48, "30 eV": 11.3, "50 eV": 15.1, "70 eV": 15.8, "100 eV": 15.2, "200 eV": 11.9, "500 eV": 6.87, "1000 eV": 4.14}, "its_peak": {"eV": 70, "Å²": 15.8}, "BEB_rate_coefficient_for_Maxwellian_electrons_m³_per_s": {"kT = 2 eV": 6.8e-16, "kT = 3 eV": 4.5e-15, "kT = 5 eV": 2.5e-14, "kT = 10 eV": 1.2e-13}, "agreement": "Its first level, at 8.60 eV, is 1% above ωB97M-V's vertical ionisation energy. Its peak is 12% above that on Hartree–Fock's levels, and its rate at kT = 3 eV is 19% above theirs."}, "in_ωB97M-V": {"dipole_moment_D": 2.37, "mean_polarisability_Å³": 10.9}, "atoms_in_ωB97X-D3(BJ)_Å": "Se 0.000 0.000 0.000; C 1.639 -2.046 1.001; N 1.407 -1.157 -0.128; H 0.724 -2.626 1.195; H 2.448 -2.753 0.755; H 1.916 -1.521 1.936; H 2.249 -0.688 -0.436; C 1.555 1.838 1.444; N 0.336 1.042 1.462; H 1.550 2.481 0.550; H 1.587 2.487 2.334; H 2.484 1.235 1.426; H 0.220 0.525 2.323", "run_times": ["ωB97X-D3(BJ) relaxations of a neutral species, with its vibrations, and its single points in four functionals and with spin–orbit coupling, and its ions at that structure, its Hartree–Fock orbitals and its dipole in small fields, in PySCF (13 atoms): 599 s on 4 vCPUs (AMD EPYC).", "ωB97X-D3(BJ) single points of a neutral and its cation, with the neutral's Hartree–Fock orbitals and G0W0 levels, in PySCF (13 atoms): 66 s on 4 vCPUs (Intel Xeon)."]}